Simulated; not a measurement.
{"formula": "Ti2PtAl", "space_group": "Immm", "property": "optical response and colour of a metal", "method": {"name": "r²SCAN", "program": "dft", "known_error": "In our tests on 21 metals, its reflectance near 633 nm missed the measured one by 4 percentage points in the median, but by 19 to 28 in copper, TiN and AuAl₂, and in an earlier test by 38 in VN."}, "notes": ["The spectrum is that of independent particles, without local fields or spin–orbit coupling. The free electrons' damping isn't calculated, but taken as 0.1 eV. The transitions between bands are smeared by 0.1 eV, and their lifetimes, which would smooth peaks and dips, are left out.", "A reflectance is a flat surface's at normal incidence, and the colour is that of its mirror reflection in daylight. They and ε are means over polarisations. The film is free-standing and has that mean ε, and the sunlight is AM1.5G. The sphere is far smaller than the wavelength, and a value for a range is a mean over photon energy. The dip is the lowest clear local minimum from 390 to 750 nm, and its place is only rough.", "These are the figures of the magnetic order that is given, and can change much with that order. The plasma energy and colour can be far off if the moments are false.", "The lowest plasmon is taken as the first energy at which ε₁ rises through zero with an ε₂ under 2, or under 5 if that zero is sharp. The strongest peak of energy loss can lie far higher. Over 8 eV ε₁ often grazes zero, so the plasmon can be many eV wide, and another zero could have counted. Its energy hasn't been tested against measurement.", "The remaining notes are on the crystal's structure and ground state.", "r²SCAN can give a metal moments that are too large, or that the real one lacks, and can choose the wrong order."], "structure": {"cell": {"a": 3.724, "b": 4.057, "c": 8.29}, "sites": [["Ti", "4i", 0, 0, 0.2418], ["Pt", "2b", 0, 0.5, 0.5], ["Al", "2d", 0.5, 0, 0.5]], "relaxed_in": "r²SCAN", "starting_structure": "a calculated one from the Alexandria database"}, "values": {"unscreened_plasma_energy_of_free_electrons_eV": 4.76, "least_unscreened_plasma_energy_over_polarisations_eV": 3.65, "polarisation_of_plasmon_and_onset": "along a", "lowest_plasmon_eV": 16.47, "interband_onset_eV": null, "reflectance_percent": {"450 nm": 51, "550 nm": 52, "633 nm": 50, "650 nm": 50}, "permittivity_at_633_nm": {"ε1": 2.4, "ε2": 18}, "dip_in_reflectance": {"wavelength_nm": 660, "reflectance_percent": 50}, "interband_ε2": {"0.5 eV": 69, "0.75 eV": 31, "1 eV": 29, "1.25 eV": 22, "1.5 eV": 18, "2 eV": 18, "3 eV": 14, "5 eV": 8.3}, "colour_CIELAB": {"L*": 77, "a*": -2, "b*": 0, "C*": 2}, "sunlight_absorbed_by_an_opaque_piece_percent": 41, "daylight_through_a_10_nm_film_percent": 23, "width_of_hyperbolic_range_eV": 0.0, "absorption_of_a_small_sphere_in_water_um2_per_um3": {"400 to 700 nm": 15, "700 to 1350 nm": 6.6}, "mean_interband_ε2_from_800_to_2500_nm": 30}, "ground_state": {"method": "r²SCAN", "program": "dft", "energy_above_hull_meV_per_atom": 33, "magnetic_order": "antiferromagnetic"}, "notes_on_the_results": {"notes": ["The free electrons' plasma energy is 4.76 eV (5.8 along a, 4.5 along b and 3.7 along c). The plasmon is given for light polarised along a, where the crystal conducts best. That polarisation's ε₁ first rises through zero at 1.90 eV, but with an ε₂ of 17 that is too damped to count as a plasmon. The lowest zero that is sharp, or has little loss, is the plasmon at 16.47 eV.", "Up to 8 eV, the mean ε₂ of the transitions between bands has a local peak of 9.4 at 6.8 eV. For light polarised along a, the ε₂ of the transitions between bands is already over 1 at 0.3 eV, the lowest energy that is looked at, so no onset is given. A clear window, in which it stays under 1 just above the plasmon, is looked for only where the plasmon lies under 5 eV.", "At 633 nm, by axis, ε is 1.2 + 17i along a, 6.7 + 15i along b and −0.56 + 20i along c. Depending on the polarisation, it reflects 50% along a, 44% along b and 55% along c, a contrast of 10 points by the unrounded values.", "The absorption of a small sphere of it in water has no strong, clear peak between 0.5 and 5 eV, but rises to 53 μm² per μm³ by 5 eV. The sphere's plasmon needs ε₁ near −3.5 and a small ε₂.", "From 3.90 eV to 6.91 eV, ε₁ is negative for one polarisation and positive for another, and that is the widest of several such stretches. But to count as hyperbolic it has to be larger in size than ε₂ in both, and no such range is 0.05 eV wide. Within that stretch it comes nearest at 6.51 eV, where ε is −2.9 + 9.2i along a, −1.7 + 9.4i along b and 2.6 + 8.3i along c."]}, "run_times": {"this_property": ["r²SCAN single point with independent-particle optics (8 atoms, 1,728 k-points, 117 bands, k·p interpolation between the k-points, spin-polarised): 89 s on 16 vCPUs (AMD EPYC)."]}}